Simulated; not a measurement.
{"material": "amorphous SiO₂/largely crystalline HfO₂ with an oxide layer of 50% Ce and 50% Dy", "family": "dipole layers between amorphous silica and largely crystalline hafnia", "design": {"dopant": "Ce", "codopant": "Dy", "share": 50}, "added_cations_1e14_per_cm2": {"Ce": 3.63, "Dy": 3.63}, "method": "Learned potentials made this structure. NEP89 quenched the two films, and PET-MAD relaxed them, and then, with every mass set to 25 u, melted the middle of the stack at 5000 K, held it at 3200 K for 4.5 ps, cooled it to 1400 K in 9 ps and then to 100 K, and relaxed it. r²SCAN in our DFT code at 500 eV (PAW, Γ point, dipole correction) then relaxed it for up to 12 steps, towards 0.12 eV/Å. Atoms tagged 0 stayed where the potentials put them, and those tagged 2 moved as one body. The undoped stacks' and crystalline oxides' values were calculated beforehand in our DFT code, with the same PAW files. A threshold shift is the vacuum step of a blank, which is the same stack with a layer of HfO₂, less this stack's. The learned potential is poor for open 4f shells, so it melted Y in place of Dy, and only the DFT relaxation tells the two apart. There Dy is trivalent, with its 4f electrons held in the core, so their levels are left out of the gap.", "check_against_measurements": "This method missed its check: for six elements, differences between mean shifts were 0.32 V off, where 0.25 was allowed and predicting no change gives 0.44. That supports a large change's direction, and not its size. The other quantities are unchecked. No measured shift was compared for Ce. Measured with Dy alone, in other stacks: about −0.25 V from a 1 nm cap, of which an unknown share reached the interface (Van Elshocht et al., Journal of Vacuum Science and Technology B 27, 209, 2009).", "limits": "There is no silicon channel, gate metal or fixed charge, and the layer was put at the interface by hand. The potentials have no explicit long-range electrostatics. PET-MAD's energies favour large dipoles more than r²SCAN's do, so it probably exaggerates differences between layers. The slab's free faces can set its gap. The melt's height is fixed by an assumed volume for each oxide, which the added thickness mostly repeats.", "note": "This is one small glass. Its step scatters from glass to glass by 0.6 to 1.2 V, depending on the layer, so only the mean of many is a prediction. A state's shares are as our DFT code divides it among the atoms, and another division would give other shares.", "caution": "Some of these results are doubtful; see the notes after them.", "zero_of_the_shifts": "The blank only adds HfO₂ to HfO₂, which should shift nothing, yet its vacuum step lies 0.26 ± 0.05 V from that of the stack with no layer, for an unknown cause. So the zero of these shifts is unsure by about that much, and those from the blank were mostly more negative than the measured ones.", "threshold_shift_of_all_cells_V": {"mean": -0.493, "standard_error": 0.064, "cells": 121, "mean_from_the_stack_with_no_layer": -0.224}, "r2SCAN": {"vacuum_step_hafnia_less_silica_eV": -0.607, "slab_gap_eV": 1.48, "highest_filled_state_shares": {"O": 0.93, "Si": 0.0, "Hf": 0.02, "Dy": 0.0, "Ce": 0.05}, "lowest_empty_state_shares": {"O": 0.03, "Si": 0.0, "Hf": 0.0, "Dy": 0.0, "Ce": 0.97}, "threshold_shift_V": -1.234, "largest_force_left_eV_per_angstrom": 0.07, "dopants": {"Ce": {"effective_coordination_number": 5.51, "oxygen_bond_angstrom": 2.259, "share_of_its_oxygens_on_Si": 0.45, "share_of_its_oxygens_on_Hf": 0.55}, "Dy": {"effective_coordination_number": 5.07, "oxygen_bond_angstrom": 2.225, "share_of_its_oxygens_on_Si": 0.58, "share_of_its_oxygens_on_Hf": 0.53}}, "Si_O_Si_bridges": 36, "oxygens_on_one_Si": 23, "O_O_bonds": 0}, "structure_from_the_learned_potentials": {"cell_angstrom": [10.5, 10.5, 30.0], "elements": "O Si O Si O O Si Si O Si O Si O O O O Si O O O O Si Si O O O Si O O O O O Si O O O O Si O O O O Si O O Si Si Si O O O Si O O Si O O O O O O Si Si O O O O O Si Si Si Si O Hf O O Hf O O O Hf Hf O O O Hf O Hf O Hf O O Hf O O O O Hf O O O O O Hf Hf O O Hf Hf O O Hf Hf O Hf O O Hf O O O O O O O O Hf O Hf O Hf O O O O O O Hf O O O Hf Hf Hf Dy O O Dy Dy O O O Ce O O Ce O O O O O Ce O Ce Dy O", "tags": "0011100001111100010101111001100101010111011010111111001101100000000000111122222221121211112122221211111121212222222221211112222111221212111121111111111111111111111111", "positions_angstrom": [[10.264, 2.8, 5.698], [2.263, 7.018, 7.242], [5.462, 4.028, 14.074], [5.921, 9.563, 13.023], [3.557, 6.611, 11.367], [3.798, 2.827, 8.487], [10.419, 5.594, 7.737], [8.931, 3.667, 6.206], [3.517, 6.931, 6.239], [5.844, 0.436, 16.944], [4.919, 1.184, 10.48], [3.641, 2.154, 9.971], [7.598, 4.0, 11.707], [4.197, 8.958, 10.101], [2.628, 7.058, 8.822], [5.298, 7.05, 8.063], [6.586, 6.3, 8.655], [7.303, 9.137, 13.869], [7.691, 7.498, 8.72], [8.67, 6.087, 10.669], [1.378, 5.684, 7.059], [0.488, 7.908, 11.573], [5.217, 6.611, 17.533], [9.08, 2.5, 10.152], [0.21, 0.303, 11.174], [4.754, 1.205, 6.546], [3.985, 2.627, 6.882], [6.335, 9.665, 11.362], [8.44, 7.593, 16.025], [5.816, 10.239, 8.516], [1.142, 0.468, 6.328], [6.023, 1.874, 16.253], [9.658, 3.0, 8.768], [2.686, 2.477, 13.532], [2.437, 2.69, 6.334], [5.522, 6.11, 16.01], [10.167, 6.987, 8.514], [7.291, 5.532, 11.326], [3.514, 3.298, 11.089], [4.825, 8.432, 13.343], [7.506, 3.908, 5.42], [1.833, 8.746, 10.821], [5.354, 10.103, 10.115], [3.308, 9.922, 7.638], [10.348, 3.705, 12.167], [5.055, 7.336, 6.476], [1.38, 10.37, 10.226], [9.04, 7.275, 9.639], [6.231, 5.666, 10.089], [8.398, 1.834, 12.579], [9.695, 8.379, 10.629], [1.866, 1.534, 14.57], [1.452, 8.335, 6.734], [1.031, 9.946, 8.734], [3.174, 7.691, 10.263], [2.478, 1.031, 10.109], [5.306, 8.948, 6.252], [6.679, 6.307, 12.575], [5.468, 0.523, 13.435], [5.923, 6.235, 5.61], [10.247, 4.506, 8.92], [1.723, 9.815, 7.313], [6.281, 4.722, 6.181], [6.855, 5.044, 7.671], [4.933, 3.802, 6.253], [8.547, 2.899, 7.589], [9.44, 5.187, 6.516], [0.447, 2.175, 8.183], [0.943, 2.064, 6.613], [4.836, 10.209, 7.21], [7.998, 9.016, 15.4], [8.962, 3.078, 11.696], [0.401, 5.271, 20.837], [5.83, 3.862, 16.026], [0.597, 6.391, 24.517], [0.592, 8.833, 24.578], [9.346, 2.445, 24.155], [2.343, 6.44, 22.558], [4.092, 6.39, 24.515], [2.344, 1.193, 22.574], [2.343, 7.686, 24.147], [9.916, 6.656, 17.167], [0.826, 2.413, 20.145], [9.343, 9.165, 22.765], [2.281, 4.686, 18.943], [5.846, 2.445, 24.156], [4.016, 2.522, 20.836], [5.796, 6.729, 20.453], [4.195, 5.223, 20.839], [2.608, 0.562, 17.145], [5.84, 6.444, 22.557], [3.136, 1.972, 18.592], [0.596, 5.028, 23.04], [2.344, 3.911, 22.758], [7.595, 8.833, 24.58], [0.594, 3.59, 24.574], [7.574, 0.376, 20.851], [9.344, 7.689, 24.148], [9.44, 0.062, 18.914], [1.846, 2.197, 16.07], [6.031, 7.749, 18.353], [0.98, 9.772, 17.058], [4.19, 10.497, 20.955], [9.28, 6.827, 20.491], [4.094, 10.28, 23.056], [9.204, 5.529, 18.869], [9.347, 6.441, 22.561], [0.322, 4.116, 19.188], [7.595, 10.281, 23.058], [5.846, 3.916, 22.761], [7.595, 1.148, 24.533], [2.344, 2.443, 24.156], [0.594, 10.28, 23.057], [9.348, 3.911, 22.756], [7.597, 5.027, 23.037], [0.597, 1.146, 24.533], [4.092, 8.831, 24.576], [7.52, 4.243, 18.966], [4.095, 1.145, 24.531], [0.33, 4.722, 17.173], [3.606, 6.741, 17.641], [7.51, 5.282, 20.833], [0.607, 0.026, 20.926], [5.845, 9.169, 22.768], [7.598, 3.59, 24.571], [5.845, 1.197, 22.574], [5.843, 7.687, 24.147], [0.274, 8.632, 12.977], [9.524, 1.281, 20.453], [6.059, 2.956, 19.416], [4.094, 5.027, 23.039], [2.343, 9.166, 22.765], [7.514, 7.884, 20.648], [9.345, 1.192, 22.575], [1.067, 7.199, 18.327], [7.592, 6.393, 24.511], [9.37, 9.805, 15.073], [2.487, 1.126, 20.409], [4.15, 7.802, 20.468], [2.336, 10.117, 19.06], [4.093, 3.588, 24.572], [5.672, 1.247, 20.481], [0.502, 9.232, 19.004], [4.103, 3.775, 19.237], [0.979, 9.005, 15.057], [6.087, 0.458, 18.58], [0.844, 6.903, 15.735], [4.759, 2.386, 12.845], [1.818, 4.563, 12.233], [4.393, 10.31, 16.77], [9.253, 8.008, 18.627], [2.526, 0.073, 14.974], [9.402, 0.061, 12.885], [8.988, 2.954, 19.423], [7.047, 9.837, 16.49], [2.324, 5.3, 16.48], [4.134, 3.972, 17.071], [0.443, 1.06, 13.925], [2.865, 5.45, 14.092], [5.631, 5.417, 18.714], [0.459, 7.942, 20.684], [2.404, 6.766, 20.172], [7.491, 4.287, 17.006], [4.763, 6.312, 13.536], [7.525, 9.315, 18.935], [0.858, 6.391, 11.557]]}, "structure_after_r2SCAN": {"cell_angstrom": [10.5, 10.5, 30.0], "elements": "O Si O Si O O Si Si O Si O Si O O O O Si O O O O Si Si O O O Si O O O O O Si O O O O Si O O O O Si O O Si Si Si O O O Si O O Si O O O O O O Si Si O O O O O Si Si Si Si O Hf O O Hf O O O Hf Hf O O O Hf O Hf O Hf O O Hf O O O O Hf O O O O O Hf Hf O O Hf Hf O O Hf Hf O Hf O O Hf O O O O O O O O Hf O Hf O Hf O O O O O O Hf O O O Hf Hf Hf Dy O O Dy Dy O O O Ce O O Ce O O O O O Ce O Ce Dy O", "tags": "0011100001111100010101111001100101010111011010111111001101100000000000111122222221121211112122221211111121212222222221211112222111221212111121111111111111111111111111", "positions_angstrom": [[10.264, 2.8, 5.698], [2.263, 7.018, 7.242], [5.362, 4.214, 13.907], [5.846, 9.665, 12.935], [3.547, 6.658, 11.341], [3.798, 2.827, 8.487], [10.419, 5.594, 7.737], [8.931, 3.667, 6.206], [3.517, 6.931, 6.239], [5.744, 0.632, 16.738], [4.908, 1.219, 10.452], [3.636, 2.181, 9.962], [7.597, 4.111, 11.746], [4.174, 8.997, 10.084], [2.628, 7.058, 8.822], [5.298, 7.05, 8.063], [6.586, 6.3, 8.655], [7.225, 9.24, 13.748], [7.691, 7.498, 8.72], [8.683, 6.16, 10.69], [1.378, 5.684, 7.059], [0.448, 7.978, 11.519], [5.104, 6.848, 17.33], [9.042, 2.56, 10.161], [0.176, 0.385, 11.105], [4.754, 1.205, 6.546], [3.985, 2.627, 6.882], [6.333, 9.715, 11.308], [8.279, 7.721, 15.858], [5.816, 10.239, 8.516], [1.142, 0.468, 6.328], [5.88, 2.052, 15.986], [9.658, 3.0, 8.768], [2.57, 2.664, 13.43], [2.437, 2.69, 6.334], [5.415, 6.315, 15.809], [10.167, 6.987, 8.514], [7.296, 5.632, 11.343], [3.499, 3.354, 11.045], [4.707, 8.575, 13.238], [7.506, 3.908, 5.42], [1.824, 8.805, 10.816], [5.331, 10.14, 10.089], [3.308, 9.922, 7.638], [10.329, 3.788, 12.146], [5.055, 7.336, 6.476], [1.366, 10.419, 10.209], [9.04, 7.308, 9.62], [6.242, 5.684, 10.095], [8.352, 1.936, 12.59], [9.682, 8.463, 10.553], [1.741, 1.704, 14.446], [1.452, 8.335, 6.734], [1.031, 9.946, 8.734], [3.147, 7.739, 10.244], [2.477, 1.062, 10.1], [5.306, 8.948, 6.252], [6.681, 6.478, 12.541], [5.411, 0.627, 13.34], [5.923, 6.235, 5.61], [10.247, 4.506, 8.92], [1.723, 9.815, 7.313], [6.281, 4.722, 6.181], [6.855, 5.044, 7.671], [4.933, 3.802, 6.253], [8.547, 2.899, 7.589], [9.44, 5.187, 6.516], [0.447, 2.175, 8.183], [0.943, 2.064, 6.613], [4.836, 10.209, 7.21], [7.902, 9.166, 15.27], [8.935, 3.167, 11.7], [0.258, 5.508, 20.621], [5.733, 4.05, 15.865], [0.452, 6.639, 24.299], [0.447, 9.08, 24.36], [9.202, 2.693, 23.938], [2.198, 6.688, 22.34], [3.947, 6.638, 24.297], [2.199, 1.44, 22.356], [2.198, 7.934, 23.929], [9.796, 6.864, 16.978], [0.696, 2.627, 19.88], [9.198, 9.413, 22.547], [2.149, 4.912, 18.739], [5.701, 2.692, 23.938], [3.866, 2.77, 20.643], [5.666, 6.981, 20.251], [4.078, 5.475, 20.618], [2.53, 0.754, 16.998], [5.695, 6.692, 22.339], [3.075, 2.168, 18.398], [0.451, 5.275, 22.822], [2.199, 4.158, 22.541], [7.45, 9.081, 24.362], [0.449, 3.837, 24.357], [7.434, 0.604, 20.636], [9.199, 7.936, 23.93], [9.3, 0.315, 18.702], [1.694, 2.371, 15.936], [5.923, 7.994, 18.122], [0.866, 10.008, 16.886], [4.056, 10.742, 20.735], [9.144, 7.068, 20.286], [3.949, 10.527, 22.838], [9.065, 5.77, 18.661], [9.202, 6.688, 22.343], [0.191, 4.347, 18.988], [7.45, 10.528, 22.84], [5.7, 4.163, 22.543], [7.45, 1.395, 24.315], [2.2, 2.69, 23.938], [0.449, 10.527, 22.839], [9.203, 4.158, 22.539], [7.452, 5.275, 22.82], [0.452, 1.393, 24.315], [3.947, 9.079, 24.358], [7.391, 4.482, 18.785], [3.95, 1.393, 24.314], [0.195, 4.937, 16.972], [3.494, 6.977, 17.421], [7.378, 5.532, 20.623], [0.458, 0.271, 20.71], [5.7, 9.417, 22.551], [7.453, 3.838, 24.353], [5.7, 1.444, 22.356], [5.698, 7.935, 23.929], [0.183, 8.705, 12.903], [9.378, 1.523, 20.242], [5.931, 3.205, 19.235], [3.949, 5.274, 22.822], [2.198, 9.413, 22.547], [7.387, 8.132, 20.448], [9.2, 1.439, 22.357], [0.94, 7.412, 18.137], [7.447, 6.64, 24.293], [9.288, 9.921, 14.947], [2.35, 1.358, 20.209], [4.028, 8.051, 20.244], [2.211, 10.324, 18.884], [3.948, 3.836, 24.354], [5.53, 1.488, 20.268], [0.353, 9.49, 18.816], [3.978, 4.013, 19.052], [0.928, 9.227, 14.914], [5.999, 0.726, 18.36], [0.755, 7.122, 15.57], [4.665, 2.488, 12.819], [1.797, 4.636, 12.176], [4.305, 10.472, 16.6], [9.131, 8.252, 18.411], [2.491, 0.282, 14.818], [9.293, 0.121, 12.759], [8.85, 3.209, 19.261], [6.964, 10.044, 16.315], [2.201, 5.517, 16.295], [4.041, 4.184, 16.884], [0.36, 1.13, 13.805], [2.766, 5.592, 14.014], [5.513, 5.663, 18.504], [0.326, 8.184, 20.479], [2.265, 7.011, 19.961], [7.384, 4.478, 16.823], [4.723, 6.452, 13.44], [7.404, 9.559, 18.759], [0.843, 6.471, 11.47]]}, "notes_on_the_results": {"known_limit": "Where our DFT code holds a lanthanide's 4f shell in the core, it uses pslibrary's PAW files with an added f projector. That projector was set by agreement with VASP, so a repeat in VASP isn't wholly independent. "}, "run_times": ["melt and quench of 2 cells with the learned potential PET-MAD, 64 runs (166 atoms): 2,069 to 6,482 s each on 4 vCPUs (AMD EPYC, Intel Xeon).", "r²SCAN relaxation in our DFT code, 128 runs (166 atoms): 449 to 12,205 s each on 16 vCPUs (AMD EPYC, Intel Xeon).", "HSE06 single point in our DFT code, 3 runs (166 atoms): 586 to 864 s each on 16 vCPUs (AMD EPYC, Intel Xeon)."]}